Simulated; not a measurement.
{"property": "binding energies and charge levels of a defect pair", "host": "zinc-blende ZnS", "formula": "ZnS", "space_group": "F-43m", "defect": "Na on a site of Zn next to an interstitial H", "symbol": "Na_Zn–H_i", "method": "The defects' values and the gaps are calculated by DFT, and not measured. The main ones are the hybrid HSE06's, with r²SCAN's beside them where those were obtained. The program is the DFT code (and for some runs version 0.2.0), a plane-wave PAW code, at 420 eV, with one mean-value k-point in each supercell. In every functional the cell is held at r²SCAN's lattice, and the host's sites and the distances between them are r²SCAN's. At each charge r²SCAN relaxed many starts in the small cell (sites, bonds made or broken, spins and random moves), and the best of those in the main cell. HSE06 then relaxed the best few at the charges that might be stable, with further starts where a carrier might settle on one atom. Charged cells have Kumagai and Oba's correction (Phys. Rev. B 89, 195205), by our own code, with the static permittivity. Band edges are the perfect crystal's in the same functional, a hybrid's from a coarse mesh plus r²SCAN's change to a fine one, and they aren't shifted to the measured gap. As a check of the size, r²SCAN's lowest structures were relaxed again in the large cell. There is no spin–orbit coupling, dispersion term or vibrational energy. Each run's spin is collinear and fixed. Open shells with no net spin were tried only on dangling bonds in a covalent crystal, or where some moments had turned over by themselves. Holes on separate anions were mostly tried only with parallel spins, so their net spin is undecided.", "known_error": "Against 60 measured levels of pairs, most of them in Si and none a deep one in an oxide, this method's HSE06 missed by 0.09 eV on average and by at most 0.42, so close levels or spins may be in the wrong order, and 14 of the 60 came out metastable or at or beyond a band's edge. Against 18 measured binding energies HSE06 missed by 0.21 eV on average and by at most 0.74, nearly always binding too strongly. Other functionals' values weren't checked against measurements. Levels in wide-gap oxides and nitrides are probably less sure, since they move with the share of exact exchange. The large cell moved about 95% of r²SCAN's levels and bindings by 0.09 eV or less, though it tends to move a layered host's further. Searching 61 defects again, with three times the random moves, found a lower state in HSE06 for 5 of them, by 0.2 to 0.5 eV, and at 7 of 183 stable charges.", "definitions": "The two parts are nearest neighbours of their kinds of site, and an interstitial lies beside its partner or on an atom beside it. A binding energy is the separate parts' energy less the pair's, so it's positive where they attract. At a fixed charge the parts share it in the cheapest way that their counted states allow, which may leave a hole (h⁺) or an electron (e⁻) to the crystal. At a given Fermi level each has its own stable charge, and electrons come and go at that level. A neutral defect is the lowest of its neutral state and its charged ones with their carriers given to the crystal, at the band's edge or self-trapped. Each charge has the lowest sites, shape and spin that were found for it, so a level may join states on unlike sites. Levels are thermodynamic. Stable charges, structures and unlabelled values are HSE06's. A level at or just beyond an edge is of a localised state, and may lie inside the real gap, above all where HSE06's is too narrow. Another functional's values are for the same charges, from its own valence band, and may lie outside its own gap. They're left out where no such state was obtained in it, or its lowest isn't counted. A state isn't counted if a carrier has over 30% of its weight spread on the far half of the atoms, so shallow, hydrogen-like levels are missing, and such a donor or acceptor shows as charged across the gap. Nor is one in which the host breaks down at an extreme charge, by joining its anions with more holes than the parts bring or by further atoms leaving their sites, though most that have a milder charge's shape do count, as do most pairs with v_O at +2. Such states weren't searched in full. A state's energy is its cell's less the perfect cell's, with its electrons exchanged at the valence band's top and no reservoir for its atoms. Its nearest atoms are in Å from its middle. An atom's moment is the spin in its share of the cell, which can be a neighbour's dangling bond's. A small v is a vacancy.", "notes_with_values_in_HSE06_unless_they_name_another_method": ["Some of these results are doubtful; see the notes after them."], "band_gap_eV": {"HSE06": 3.37, "r2SCAN": 2.7}, "binding_energies": {"at_fixed_charge": [{"reaction": "Na_Zn(-1) + H_i(+1) → Na_Zn–H_i(0)", "binding_eV": {"HSE06": 0.94, "r2SCAN": 0.9, "r2SCAN_in_the_large_cell": 0.89}}, {"reaction": "Na_Zn(-1) + H_i(-1) → Na_Zn–H_i(-2)", "binding_eV": {"HSE06": -0.29, "r2SCAN": -0.25, "r2SCAN_in_the_large_cell": -0.26}}], "by_fermi_level_in_HSE06": [{"fermi_level": "the valence band's top", "reaction": "Na_Zn(-1) + H_i(+1) → Na_Zn–H_i(0)", "binding_eV": {"HSE06": 0.94}}, {"fermi_level": "mid-gap", "reaction": "Na_Zn(-1) + H_i(+1) → Na_Zn–H_i(0)", "binding_eV": {"HSE06": 0.94}}, {"fermi_level": "the conduction band's bottom", "reaction": "Na_Zn(-1) + H_i(-1) → Na_Zn–H_i(-2)", "binding_eV": {"HSE06": -0.29}}], "between_neutral_defects_in_HSE06": {"binding_eV": {"HSE06": 3.66}, "with_their_carriers_in_the_crystal": ["Na_Zn(-1)"]}}, "stable_charges_in_HSE06": [0, -2], "charge_transition_levels": [{"transition": "(0/-2)", "above_valence_band_eV": {"HSE06": 2.82, "r2SCAN": 2.27, "r2SCAN_in_the_large_cell": 2.27}, "below_conduction_band_in_HSE06_eV": 0.56}], "levels_of_metastable_charges_between": [{"transition": "(-1/-2)", "above_valence_band_eV": {"HSE06": 2.01, "r2SCAN": 1.53}, "below_conduction_band_in_HSE06_eV": 1.37}], "parts_alone": {"Na_Zn": {"stable_charges_in_HSE06": [-1], "charge_transition_levels": []}, "H_i": {"stable_charges_in_HSE06": [1, -1], "charge_transition_levels": [{"transition": "(+1/-1)", "above_valence_band_eV": {"HSE06": 2.2, "r2SCAN": 1.7, "r2SCAN_in_the_large_cell": 1.7}, "below_conduction_band_in_HSE06_eV": 1.17}], "levels_of_metastable_charges_between": [{"transition": "(+1/0)", "above_valence_band_eV": {"HSE06": 2.72, "r2SCAN": 2.16, "r2SCAN_in_the_large_cell": 2.16}, "below_conduction_band_in_HSE06_eV": 0.65}, {"transition": "(0/-1)", "above_valence_band_eV": {"HSE06": 1.68, "r2SCAN": 1.24, "r2SCAN_in_the_large_cell": 1.24}, "below_conduction_band_in_HSE06_eV": 1.69}]}}, "states": [{"method": "HSE06", "charge": 0, "stable_for_fermi_levels_eV": [0.0, 2.82], "net_spin_μB": 0, "structure": "One Na lies between the sites, with 6 S at 2.52 to 3.13 Å, 1 H at 2.72 Å and 3 Zn at 2.84 Å. One H lies between the sites, with 1 S at 1.34 Å. A 4-fold site of Zn is empty, 1.57 Å from the Na and 1.16 Å from the H. Those two atoms are 2.72 Å apart.", "energy_eV": {"HSE06": 1817.613}, "of_which_Kumagai_Oba_correction_eV": 0, "nearest_atoms": ["Na 0.82 0.83 -0.83", "H -0.75 -0.75 0.75", "S -1.52 -1.53 1.52", "S 1.36 1.36 1.58", "S -1.58 1.36 -1.36", "S 1.35 -1.58 -1.36", "Zn 2.69 -0.23 -2.69", "Zn -0.24 2.69 -2.69", "Zn 2.69 2.69 0.23", "Zn -2.82 0.01 2.82", "Zn 0.01 -2.82 2.82", "Zn -2.83 -2.83 -0.01", "S 1.25 3.90 -1.25", "S 1.25 1.25 -3.90", "S 3.90 1.25 -1.25"], "next_state_found": {"method": "HSE06", "higher_by_eV": {"HSE06": 0.06}, "net_spin_μB": 0, "structure": "One H lies between the sites, with 1 S at 1.34 Å. One Na lies on a 4-fold site of Zn, with 4 S at 2.55 to 2.67 Å. Those two atoms are 4.01 Å apart."}}, {"method": "HSE06", "charge": -1, "stable_for_fermi_levels_eV": null, "net_spin_μB": 1, "structure": "One Na lies on a 4-fold site of Zn, with 1 H at 2.35 Å and 4 S at 2.53 to 2.57 Å. One H lies between the sites, with 3 Zn at 2.34 to 2.36 Å, 1 Na at 2.35 Å and 3 S at 2.74 to 2.75 Å. Those two atoms are 2.35 Å apart. Its largest moments, in μB, are 0.68 on H.", "energy_eV": {"HSE06": 1821.244}, "of_which_Kumagai_Oba_correction_eV": 0.157}, {"method": "HSE06", "charge": -2, "stable_for_fermi_levels_eV": [2.82, 3.37], "net_spin_μB": 0, "structure": "One Na lies on a 4-fold site of Zn, with 1 H at 2.25 Å, 4 S at 2.58 to 2.59 Å and 2 Zn at 3.29 Å. One H lies between the sites, with 2 Zn at 1.77 Å. Those two atoms are 2.25 Å apart.", "energy_eV": {"HSE06": 1823.251}, "of_which_Kumagai_Oba_correction_eV": 0.588, "nearest_atoms": ["Na -0.64 -0.64 0.67", "H 0.64 0.64 -0.67", "Zn 1.69 -0.41 -1.64", "Zn -0.41 1.69 -1.64", "Zn 2.02 2.01 0.76", "S 0.78 -2.29 -0.71", "S -2.29 0.78 -0.71", "S 0.80 0.80 2.27", "S -2.12 -2.12 2.20", "S 0.67 0.67 -3.48", "S 0.71 3.46 -0.56", "S 3.46 0.71 -0.56"]}], "search": {"charges_tried": [-4, -3, -2, -1, 0, 1, 2], "r2SCAN_relaxations_in_the_small_cell": 371, "r2SCAN_relaxations_in_the_main_cell": 31, "HSE06_relaxations": 8}, "host_crystal": {"lattice": "relaxed in r²SCAN", "primitive_cell_Å": ["2.6945 -2.6945 0.0000", "-2.6945 0.0000 -2.6945", "2.6945 2.6945 0.0000"], "atoms_Å": ["Zn 0.0000 0.0000 0.0000", "S 1.3472 -1.3472 -1.3472"], "static_permittivity_in_r2SCAN_xx_yy_zz": [8.5, 8.5, 8.5], "supercells": {"small": {"atoms": 64, "nearest_image_Å": 10.8}, "main": {"atoms": 216, "nearest_image_Å": 16.2, "matrix": [[-3, 0, 3], [-3, 0, -3], [-3, -6, -3]], "k_point": [0.23, -0.23, -0.25]}, "large": {"atoms": 512, "nearest_image_Å": 21.6}}}, "notes_on_the_results": {"notes_with_values_in_HSE06_unless_they_name_another_method": ["Na_Zn(0) has a state whose carrier is too diffuse for this cell (35% of it is on the far half of the atoms), which isn't counted. As the cell gives it, it would be stable by up to 0.18 eV, so a level near that band may be missing."]}, "run_times": ["search of many r²SCAN relaxations, four at a time, in the small cell, 11 runs (64 to 65 atoms): 856 to 1,294 s each on 16 vCPUs (AMD EPYC).", "r²SCAN relaxation, in the main cell, 32 runs: 4 to 11 s each on one H100.", "HSE06 band edges, in the primitive cell (2 atoms): 10 s on 32 vCPUs (AMD EPYC).", "r²SCAN band edges, in the primitive cell, 2 runs (2 atoms): 5 to 21 s each on 32 vCPUs (AMD EPYC).", "HSE06 relaxation, in the main cell, 9 runs: 10 to 2,182 s each on one H100.", "r²SCAN relaxation, in the large cell, 3 runs: 10 to 15 s each on one H100."]}